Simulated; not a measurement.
{"formula": "AuAlSe2", "space_group": "Ibam", "property": "point defect", "of": {"defect": "Al on Se's site"}, "method": {"name": "DD-RSH-CAM supercell at one k-point, with the atoms held where r²SCAN+rVV10 left them after a search in PBEsol, and corrected for its size", "program": "VASP 6.6.1, with our DFT code for the band gap and the permittivities, and pydefect 0.10.1 for the correction"}, "notes": ["Charges from +3 to −3 were calculated, in a supercell of 48 atoms whose images lie 11.3 Å apart. There, at one mean-value k-point, away from Γ, VASP relaxed 25 defect structures with PBEsol, and then, with r²SCAN+rVV10, the best at each charge that the defect held. A relaxation stops, often at its first step in the second functional, once it is predicted to gain under 4 meV more in the first or 8 meV in the second, and that gain is counted. One that runs out of steps may have up to 50 meV left. The size correction (after Kumagai and Oba) uses a static permittivity of 5.9 to 9.5 by axis.", "Only the nearest neighbours are listed, so longer bonds may be left out.", "The remaining notes are on the crystal's structure and ground state.", "The gap in r²SCAN+rVV10 is typically 20 to 30% too narrow, by our tests.", "With spin–orbit coupling a gap in r²SCAN+rVV10 is usually too narrow, so it needn't be nearer the real one than the gap without."], "caution": "Some of these results are doubtful; see the notes after them.", "values": {"host_band_gap_eV": 2.47, "stable_charges": null, "transition_levels": [{"charges": "+1/-1", "above_valence_band_eV": null, "below_conduction_band_eV": null}, {"charges": "-1/-2", "above_valence_band_eV": null, "below_conduction_band_eV": null}, {"charges": "-2/-3", "above_valence_band_eV": null, "below_conduction_band_eV": null}]}, "structure": {"cell": {"a": 6.598, "b": 9.407, "c": 6.189}, "sites": [["Au", "4c", 0, 0, 0], ["Al", "4b", 0.5, 0, 0.25], ["Se", "8j", 0.1911, 0.3551, 0]], "relaxed_in": "r²SCAN+rVV10", "starting_structure": "a guess, made by putting other elements into another crystal's structure, and relaxing or resizing it with learned potentials"}, "ground_state": {"method": "r²SCAN+rVV10", "program": "our DFT code", "energy_above_hull_meV_per_atom": 1, "magnetic_order": "none"}, "notes_on_the_results": {"notes": ["VASP then ran DD-RSH-CAM on seven of the defect's structures and on the perfect cell, with the atoms held. Those are the states that were stable in r²SCAN or might become so, and the hybrid hasn't tested any other charge. The valence-band top is the perfect cell's highest level, moved by r²SCAN's step from its k-point to the true top, and the gap of 2.5 eV is DD-RSH-CAM's by our DFT code. These values leave out spin–orbit coupling, which narrows the ground state's gap by 0.13 eV. DD-RSH-CAM's share of exact exchange falls from 100% at short range to 15% at long range, which is the inverse of the crystal's electronic permittivity, and is half way between at 0.4 Å. Where a band edge is made of d levels whose shell isn't full, DD-RSH-CAM's gap can be far too wide: by 1 to 3 eV in the monoxides from MnO to NiO (Liu et al., 2020, J. Phys.: Condens. Matter 32, 015502). In our tests it is 0.7 eV too wide in TiO₂, whose shell is empty, and in LiCoO₂, whose cobalt has no moment, it is 6.5 eV where HSE06 gives 4.2.", "The study in r²SCAN has these doubts. A separate search, for the crystal's doping limits, found this defect lower, with a formation energy at the valence-band top of 5.82 eV at a charge of −1. So which charges are stable isn't settled, nor is any level or energy that this undercuts. The hybrid ran only on its structures, so a level beside a charge of +1, 0, −1 and −2 isn't settled here either.", "As the Fermi level rises through the gap, the defect's charge seems to go from +1 to −1, then −2, then −3. (+1/−1) isn't settled, and came out 0.93 eV above the valence-band top and 1.54 eV below the conduction-band bottom. It takes more than one electron at once, but there the charge 0 lies 0.05 eV higher, so near that a negative U isn't shown. (−1/−2) isn't settled, and came out 1.76 eV above the valence-band top and 0.71 eV below the conduction-band bottom. (−2/−3) isn't settled, and came out 1.94 eV above the valence-band top and 0.54 eV below the conduction-band bottom.", "Counting from the valence-band top, the study from r²SCAN+rVV10's energies, in HSE06's gap of 2.0 eV, has (+1/0) at 0.68 eV; (0/−1) at 0.70 eV; (−1/−2) at 1.08 eV; (−2/−3) at 1.68 eV. That puts (+1/0) 1.36 eV, (0/−1) 1.34 eV, (−1/−2) 0.96 eV and (−2/−3) 0.36 eV below HSE06's conduction-band bottom. Not all of that study's levels are settled.", "At a charge of −3, it has 3 Au at 2.42 to 2.52 Å and 2 Al at 2.55 to 2.71 Å, where Se had 2 Al at 2.42 Å and 1 Au at 2.45 Å, and lies 0.4 Å off the site, and 2 Au atoms have moved 1.3 Å towards the defect's site. At a charge of −2, with one unpaired electron and 70% of the atoms' spin on three Au, two Al and one Se, it has 3 Au at 2.41 to 2.58 Å and 2 Al at 2.57 to 2.74 Å, where Se had 2 Al at 2.42 Å and 1 Au at 2.45 Å, and lies 0.3 Å off the site, and 2 Au atoms have moved 1.3 Å towards the defect's site. At a charge of −1, it has 2 Au at 2.33 to 2.42 Å and 1 Al at 2.49 Å, where Se had 2 Al at 2.42 Å and 1 Au at 2.45 Å (of which 1 Al is now 2.91 Å away), and lies 1.0 Å off the site, and one Au atom has moved 1.9 Å towards the defect's site. At a charge of +1, it has 2 Au at 2.52 Å and 1 Se at 2.92 Å, where Se had 2 Al at 2.42 Å and 1 Au at 2.45 Å (of which 2 Al are now 3.38 to 3.66 Å away), and lies 1.2 Å off the site, and one Au atom has moved 1.1 Å towards the defect's site.", "In r²SCAN another spin lay about as low at a charge of −1. The hybrid wasn't run with that spin, so such a charge may be more stable than it seems here.", "The remaining notes are on the crystal's structure and ground state.", "Only estimates put some other structures of this formula higher, so one may still be lower. They rest partly on a stored DFT result in our DFT code's r²SCAN+D4, shifted by a fit to the scale of our DFT code's r²SCAN+rVV10, and partly on a structure that a learned potential relaxed, and DFT didn't."], "on_the_method": {"known_error": "This sort of defect wasn't checked systematically, but donors' levels deeper than 0.1 eV were 0.4 eV from measured ones on average, and anion vacancies' 0.2 eV."}}, "run_times": {"this_property": ["Our DFT code, r²SCAN DFPT permittivity and Born charges with their ground state (8 atoms, 72 k-points, further k-points of its own for the field's response): 27 s on 16 vCPUs (AMD EPYC).", "Our DFT code, RPA@r²SCAN dielectric matrix at one q-point with its ground state (8 atoms, 4 k-points, 801 empty bands, 150 eV screening cutoff): 8 s on 16 vCPUs (AMD EPYC).", "Our DFT code, DD-RSH-CAM single point (8 atoms, 48 k-points): 32 s on 16 vCPUs (Intel Xeon).", "Our DFT code, DD-RSH-CAM's screened stand-in single point with band energies (8 atoms, 48 k-points, bands at 2 k-points): 61 s on 16 vCPUs (Intel Xeon).", "Our DFT code, r²SCAN single point, 2 runs (8 atoms): 5 s (48 k-points) and 9 s (192 k-points) on 4 vCPUs (AMD EPYC).", "Our DFT code, r²SCAN single point with band energies, 5 runs (8 atoms, 48 k-points): from 5 s (bands at 7 k-points) to 16 s (bands at 76 k-points) on 4 vCPUs (AMD EPYC), summing to 38 s.", "Our DFT code, HSE06 single point with band energies (8 atoms, 48 k-points, bands at 2 k-points): 20 s on 16 vCPUs (AMD EPYC).", "Our DFT code, r²SCAN single point with band energies (8 atoms, 5×5×5 k-mesh, bands at 4 k-points): 9 s on 4 vCPUs (Intel Xeon).", "Our DFT code, r²SCAN DFPT Γ-point phonons, permittivity and Born charges with their ground state (8 atoms, 72 k-points, further k-points of its own for the field's response): 40 s on 16 vCPUs (Intel Xeon).", "pydefect, finite-size charge corrections, 35 runs: 2 to 4 s each on 4 vCPUs, summing to 1.8 min.", "Its runs, timed or not, include those on the perfect crystal, and the semilocal search for the defect's structures."]}}